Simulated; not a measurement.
{"formula": "Y5Ru", "space_group": "P4/mmm", "property": "Bader charges", "method": {"name": "r²SCAN, with Bader's analysis of an all-electron density by linearised augmented plane waves (LAPW), on the structure that was relaxed by PAW", "program": "The DFT code, after a first analysis in the DFT code", "known_error": "LAPW is used since a first analysis by PAW showed a very flat density between the atoms. There a small change of the density can create, remove or multiply the electrons outside the atoms, and the DFT code warns that even a small error or strain can change an atom's charge by over 1 e. We give no figure for LAPW's own error, and these values are for one functional, one volume and one k-mesh, and for its default basis. A larger basis can still change or remove a faint maximum."}, "notes": ["Sites are numbered by element in the order of the structure's list, and are given only where an element's atoms differ by 0.05 e or more.", "A Bader charge is not an oxidation state: in a salt it's usually smaller, and in an alloy it also counts how the atoms share the space.", "Our own script averages the atoms' charges, and gives any maximum of the density on a bond between two like atoms of a non-metal or metalloid to those atoms.", "Electrons between the atoms, as in an electride, count as an atom's unless the density has a maximum there."], "caution": "The crystal's structure or ground state is in some doubt; see the notes after the results.", "values": {"mean_charges_e": {"Y": 0.47, "Ru": -2.35}, "charges_of_unlike_sites_e": {"Y1": 0.41, "Y2": 1.25, "Y3": -0.28}, "mean_basin_volumes_Å3": {"Y": 28.1, "Ru": 33.5}}, "structure": {"cell": {"a": 3.507, "c": 14.148}, "sites": [["Y", "1a", 0, 0, 0], ["Y", "2g", 0, 0, 0.3859], ["Y", "2h", 0.5, 0.5, 0.179], ["Ru", "1d", 0.5, 0.5, 0.5]], "relaxed_in": "r²SCAN", "starting_structure": "a calculated one from the Alexandria database"}, "ground_state": {"method": "r²SCAN", "program": "dft", "energy_above_hull_meV_per_atom": 101, "magnetic_order": "antiferromagnetic"}, "notes_on_the_results": {"notes": ["LAPW finds no maxima of the density that belong to no atom, but a small change of the density could create some.", "A run by PAW on the same build, with a cutoff of 700 eV, has no electrons outside the atoms, and the same charges within 0.01 e.", "The LAPW run was spin-polarised, and its cell of 6 atoms ended with an absolute magnetisation of 2.72 μB, for the first analysis's 2.69.", "The remaining notes are on the crystal's structure and ground state.", "DFT often gives a metal weak moments that the real one lacks, so this one's may not be real.", "Against the structure on which the magnetic orders were first compared, the lowest one's relaxation strains the crystal by up to 2.1% and shifts atoms by up to 0.07 Å."]}, "run_times": {"this_property": ["r²SCAN single point with Bader charges, 2 runs (6 atoms, 512 k-points, spin-polarised): 4.3 to 4.7 min each on 4 vCPUs (Intel Xeon).", "r²SCAN all-electron LAPW single point with Bader charges (6 atoms, 512 k-points, spin-polarised): 12 min on 4 vCPUs (Intel Xeon).", "r²SCAN single point with Bader charges (6 atoms, 512 k-points, spin-polarised, 700 eV cutoff): 79 s on 4 vCPUs (Intel Xeon).", "Together these used 90 vCPU-minutes."]}}